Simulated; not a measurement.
{"material": "Si₀.₉₀₆₂₅Ge₀.₀₉₃₇₅/Si₀.₁₂₅Ge₀.₈₇₅ on Si₀.₇₅Ge₀.₂₅(001)", "family": "junctions of silicon, germanium and tin", "design": {"substrate": "Si0.75Ge0.25", "face": "001", "first": "Si0.90625Ge0.09375", "second": "Si0.125Ge0.875"}, "junction": "Si₀.₉₀₆₂₅Ge₀.₀₉₃₇₅/Si₀.₁₂₅Ge₀.₈₇₅ on Si₀.₇₅Ge₀.₂₅(001)", "substrate": "Si0.75Ge0.25", "face": "001", "method": "VASP. Each layer is strained to the substrate's lattice and relaxed in r²SCAN+rVV10. Its band edges are HSE06's, plus the shift that spin–orbit coupling gives the valence edge in r²SCAN. A superlattice of the two, relaxed in r²SCAN, lines them up. An alloy's conduction edge is the centre of its lowest unfolded valley. Its valence edge comes from the centre of its cell's three top levels, split again by the standard three-band formula, with its parents' calculated splitting under this strain and the cell's own strength of spin–orbit coupling.", "check_against_measurements": {"summary": "Against 19 measured junctions on (001), the barrier for holes missed by 0.10 eV on average, which passed narrowly. Most were measured by only one laboratory each, 17 have pure silicon as one side, and only three differ in tin, by up to 10%. The four barriers for electrons all join silicon to alloys with at most 35% germanium, so those in germanium-rich or tin alloys are unchecked, as are junctions of germanium with its tin alloys, the (110) face and the gaps.", "properties": {"barrier for holes": {"bar": "met", "least_change_taken_as_resolved": "0.2 eV"}, "barrier for electrons": {"bar": "missed, with only four measured junctions against the six needed, though those were 0.05 eV off on average", "least_change_taken_as_resolved": "0.2 eV"}}}, "limits": "The atoms are at rest and the interfaces abrupt. Each layer is taken as coherent and uniform, whether or not it could be grown so. This method's gaps are mostly too small, by up to about 0.3 eV in cubic III–V compounds, 0.5 in cubic II–VI ones and 0.9 in ZnO, so it can close a narrow gap that is really open. Against the centre of the top levels in cells of 256 atoms, in r²SCAN without spin–orbit coupling, an alloy's valence edge was mostly within 0.04 eV, but up to 0.12 too low in alloys of very unlike anions, whose highest, partly localised level lay up to 0.18 above it. The small cell also mixes the valleys, so the conduction edge can lie 0.3 eV above the cell's lowest level, and is then uncertain by about 0.1.", "definition": "A barrier is the step in energy that a carrier meets in passing from the first layer into the second, as the mean of the superlattice's two interfaces. For electrons it is the second layer's conduction edge less the first's, and for holes the first layer's valence edge less the second's.", "barriers_eV": {"HSE06": {"electrons": 0.415, "holes": -0.669}, "HSE06 with spin–orbit coupling": {"electrons": 0.415, "holes": -0.746}}, "alignment_as_calculated": "of type II, with electrons in the first layer and holes in the second, whose edges lie 0.24 eV apart", "first_layer": {"material": "Si0.90625Ge0.09375", "cell": "one special quasirandom structure of 32 atoms", "unstrained_a_by_Vegards_law_A": 5.452, "mean_strain_in_plane_percent": 0.62, "strain_along_growth_axis_percent": -0.56, "mean_tensile_stress_in_plane_GPa": 1.2, "mean_bond_lengths_A": {"Ge–Ge": 2.434, "Si–Ge": 2.392, "Si–Si": 2.36}, "band_gap_eV": {"HSE06": 0.997, "HSE06 with spin–orbit coupling": 0.986}, "HSE06_valleys_above_conduction_edge_eV": {"Δ": [0.11, 0.12, 0.0], "X": [0.22, 0.24, 0.12], "L": [1.0, 0.99, 1.01, 0.99], "Γ": [2.18]}, "splitting_of_top_two_valence_bands_from_its_parents_under_this_strain_eV": 0.065, "small_cells_own_highest_level_above_the_valence_edge_eV": 0.002, "structure_before_relaxing": {"cell_A": [[7.758, 0.0, 0.0], [0.0, 7.758, 0.0], [0.0, 0.0, 10.84]], "symbols": ["Si", "Si", "Si", "Si", "Si", "Si", "Si", "Si", "Si", "Si", "Si", "Si", "Si", "Si", "Si", "Si", "Si", "Si", "Si", "Si", "Si", "Si", "Ge", "Si", "Si", "Si", "Si", "Si", "Si", "Ge", "Si", "Ge"], "positions_A": [[0.0, 0.0, 0.678], [1.94, 0.0, 2.033], [1.94, 1.94, 3.388], [0.0, 1.94, 4.743], [0.0, 0.0, 6.098], [1.94, 0.0, 7.453], [1.94, 1.94, 8.808], [0.0, 1.94, 10.163], [0.0, 3.879, 0.678], [1.94, 3.879, 2.033], [1.94, 5.819, 3.388], [0.0, 5.819, 4.743], [0.0, 3.879, 6.098], [1.94, 3.879, 7.453], [1.94, 5.819, 8.808], [0.0, 5.819, 10.163], [3.879, 0.0, 0.678], [5.819, 0.0, 2.033], [5.819, 1.94, 3.388], [3.879, 1.94, 4.743], [3.879, 0.0, 6.098], [5.819, 0.0, 7.453], [5.819, 1.94, 8.808], [3.879, 1.94, 10.163], [3.879, 3.879, 0.678], [5.819, 3.879, 2.033], [5.819, 5.819, 3.388], [3.879, 5.819, 4.743], [3.879, 3.879, 6.098], [5.819, 3.879, 7.453], [5.819, 5.819, 8.808], [3.879, 5.819, 10.163]]}, "structure_after_relaxing": {"cell_A": [[7.758, 0.0, 0.0], [0.0, 7.758, 0.0], [0.0, 0.0, 10.843]], "symbols": ["Si", "Si", "Si", "Si", "Si", "Si", "Si", "Si", "Si", "Si", "Si", "Si", "Si", "Si", "Si", "Si", "Si", "Si", "Si", "Si", "Si", "Si", "Ge", "Si", "Si", "Si", "Si", "Si", "Si", "Ge", "Si", "Ge"], "positions_A": [[0.007, -0.002, 0.687], [1.936, 0.0, 2.043], [1.936, 1.936, 3.389], [0.004, 1.936, 4.739], [0.004, -0.001, 6.09], [1.936, 0.003, 7.451], [1.939, 1.939, 8.811], [0.028, 1.937, 10.19], [0.004, 3.883, 0.681], [1.936, 3.879, 2.043], [1.94, 5.822, 3.383], [0.007, 5.822, 4.733], [0.028, 3.879, 6.069], [1.936, 3.876, 7.45], [1.916, 5.819, 8.789], [0.005, 5.823, 10.168], [3.872, 0.021, 0.708], [5.822, 0.004, 2.038], [5.822, 1.94, 3.394], [3.875, 1.936, 4.74], [3.875, -0.004, 6.095], [5.823, -0.021, 7.43], [5.819, 1.913, 8.833], [3.851, 1.936, 10.191], [3.875, 3.859, 0.702], [5.822, 3.875, 2.037], [5.819, 5.819, 3.388], [3.872, 5.822, 4.734], [3.851, 3.882, 6.075], [5.823, 3.901, 7.428], [5.843, 5.843, 8.809], [3.876, 5.823, 10.169]]}}, "second_layer": {"material": "Si0.125Ge0.875", "cell": "one special quasirandom structure of 32 atoms", "unstrained_a_by_Vegards_law_A": 5.623, "mean_strain_in_plane_percent": -2.44, "strain_along_growth_axis_percent": 1.7, "mean_tensile_stress_in_plane_GPa": -3.8, "mean_bond_lengths_A": {"Ge–Ge": 2.419, "Si–Ge": 2.382, "Si–Si": 2.347}, "band_gap_eV": {"HSE06": 0.742, "HSE06 with spin–orbit coupling": 0.654}, "HSE06_valleys_above_conduction_edge_eV": {"Δ": [0.0, 0.0, 0.38], "L": [0.17, 0.15, 0.17, 0.17], "X": [0.18, 0.17, 0.5], "Γ": [0.74]}, "splitting_of_top_two_valence_bands_from_its_parents_under_this_strain_eV": 0.129, "small_cells_own_highest_level_above_the_valence_edge_eV": -0.002, "structure_before_relaxing": {"cell_A": [[7.758, 0.0, 0.0], [0.0, 7.758, 0.0], [0.0, 0.0, 11.51]], "symbols": ["Si", "Si", "Ge", "Ge", "Ge", "Ge", "Ge", "Ge", "Ge", "Ge", "Ge", "Ge", "Ge", "Ge", "Ge", "Ge", "Ge", "Ge", "Ge", "Si", "Ge", "Ge", "Ge", "Si", "Ge", "Ge", "Ge", "Ge", "Ge", "Ge", "Ge", "Ge"], "positions_A": [[0.0, 0.0, 0.719], [1.94, 0.0, 2.158], [1.94, 1.94, 3.597], [0.0, 1.94, 5.036], [0.0, 0.0, 6.474], [1.94, 0.0, 7.913], [1.94, 1.94, 9.352], [0.0, 1.94, 10.79], [0.0, 3.879, 0.719], [1.94, 3.879, 2.158], [1.94, 5.819, 3.597], [0.0, 5.819, 5.036], [0.0, 3.879, 6.474], [1.94, 3.879, 7.913], [1.94, 5.819, 9.352], [0.0, 5.819, 10.79], [3.879, 0.0, 0.719], [5.819, 0.0, 2.158], [5.819, 1.94, 3.597], [3.879, 1.94, 5.036], [3.879, 0.0, 6.474], [5.819, 0.0, 7.913], [5.819, 1.94, 9.352], [3.879, 1.94, 10.79], [3.879, 3.879, 0.719], [5.819, 3.879, 2.158], [5.819, 5.819, 3.597], [3.879, 5.819, 5.036], [3.879, 3.879, 6.474], [5.819, 3.879, 7.913], [5.819, 5.819, 9.352], [3.879, 5.819, 10.79]]}, "structure_after_relaxing": {"cell_A": [[7.758, 0.0, 0.0], [0.0, 7.758, 0.0], [0.0, 0.0, 11.437]], "symbols": ["Si", "Si", "Ge", "Ge", "Ge", "Ge", "Ge", "Ge", "Ge", "Ge", "Ge", "Ge", "Ge", "Ge", "Ge", "Ge", "Ge", "Ge", "Ge", "Si", "Ge", "Ge", "Ge", "Si", "Ge", "Ge", "Ge", "Ge", "Ge", "Ge", "Ge", "Ge"], "positions_A": [[0.025, 0.006, 0.743], [1.923, 0.009, 2.123], [1.962, 1.909, 3.568], [0.004, 1.936, 4.997], [0.0, 0.005, 6.439], [1.948, 0.008, 7.864], [1.962, 1.936, 9.322], [0.004, 1.909, 10.751], [0.0, 3.876, 0.721], [1.948, 3.871, 2.145], [1.94, 5.85, 3.538], [0.005, 5.822, 4.997], [0.004, 3.875, 6.434], [1.944, 3.871, 7.869], [1.94, 5.822, 9.293], [0.005, 5.85, 10.751], [3.853, 0.026, 0.715], [5.837, 0.008, 2.123], [5.795, 1.934, 3.59], [3.874, 1.931, 4.991], [3.879, 0.027, 6.412], [5.811, 0.009, 7.863], [5.797, 1.932, 9.327], [3.876, 1.934, 10.728], [3.879, 3.852, 0.692], [5.811, 3.871, 2.145], [5.817, 5.824, 3.563], [3.874, 5.827, 4.993], [3.875, 3.852, 6.405], [5.815, 3.871, 7.868], [5.82, 5.826, 9.298], [3.876, 5.823, 10.728]]}}, "superlattice_before_relaxing": {"cell_A": [[7.758, 0.0, 0.0], [0.0, 7.758, 0.0], [0.0, 0.0, 33.42]], "symbols": ["Si", "Si", "Si", "Si", "Si", "Si", "Si", "Si", "Si", "Si", "Si", "Si", "Si", "Si", "Si", "Si", "Si", "Si", "Si", "Si", "Si", "Si", "Ge", "Si", "Si", "Si", "Si", "Si", "Si", "Ge", "Si", "Ge", "Si", "Si", "Si", "Si", "Si", "Si", "Si", "Si", "Si", "Si", "Si", "Si", "Si", "Si", "Si", "Si", "Si", "Si", "Ge", "Ge", "Ge", "Ge", "Ge", "Ge", "Ge", "Ge", "Ge", "Ge", "Ge", "Ge", "Ge", "Ge", "Ge", "Ge", "Ge", "Si", "Ge", "Ge", "Ge", "Si", "Ge", "Ge", "Ge", "Ge", "Ge", "Ge", "Ge", "Ge", "Si", "Si", "Ge", "Ge", "Ge", "Ge", "Ge", "Ge", "Ge", "Ge", "Ge", "Si", "Ge", "Ge", "Ge", "Ge"], "positions_A": [[0.007, 7.756, 0.687], [1.936, 0.0, 2.043], [1.936, 1.936, 3.389], [0.004, 1.936, 4.739], [0.004, 7.758, 6.09], [1.936, 0.003, 7.451], [1.939, 1.939, 8.811], [0.028, 1.937, 10.19], [0.004, 3.883, 0.681], [1.936, 3.879, 2.043], [1.94, 5.822, 3.383], [0.007, 5.822, 4.733], [0.028, 3.879, 6.069], [1.936, 3.876, 7.45], [1.916, 5.819, 8.789], [0.005, 5.823, 10.168], [3.872, 0.021, 0.708], [5.822, 0.004, 2.038], [5.822, 1.94, 3.394], [3.875, 1.936, 4.74], [3.875, 7.754, 6.095], [5.823, 7.738, 7.43], [5.819, 1.913, 8.833], [3.851, 1.936, 10.191], [3.875, 3.859, 0.702], [5.822, 3.875, 2.037], [5.819, 5.819, 3.388], [3.872, 5.822, 4.734], [3.851, 3.882, 6.075], [5.823, 3.901, 7.428], [5.843, 5.843, 8.809], [3.876, 5.823, 10.169], [0.007, 7.756, 11.53], [1.936, 0.0, 12.886], [1.936, 1.936, 14.232], [0.004, 1.936, 15.582], [0.004, 3.883, 11.524], [1.936, 3.879, 12.886], [1.94, 5.822, 14.226], [0.007, 5.822, 15.576], [3.872, 0.021, 11.551], [5.822, 0.004, 12.881], [5.822, 1.94, 14.237], [3.875, 1.936, 15.583], [3.875, 3.859, 11.545], [5.822, 3.875, 12.88], [5.819, 5.819, 14.231], [3.872, 5.822, 15.577], [0.025, 0.006, 17.007], [1.923, 0.009, 18.388], [1.962, 1.909, 19.832], [0.004, 1.936, 21.261], [0.0, 0.005, 22.704], [1.948, 0.008, 24.128], [1.962, 1.936, 25.586], [0.004, 1.909, 27.015], [0.0, 3.876, 16.985], [1.948, 3.871, 18.41], [1.94, 5.85, 19.803], [0.005, 5.822, 21.262], [0.004, 3.875, 22.698], [1.944, 3.871, 24.133], [1.94, 5.822, 25.557], [0.005, 5.85, 27.016], [3.853, 0.026, 16.979], [5.837, 0.008, 18.387], [5.795, 1.934, 19.855], [3.874, 1.931, 21.256], [3.879, 0.027, 22.676], [5.811, 0.009, 24.128], [5.797, 1.932, 25.592], [3.876, 1.934, 26.993], [3.879, 3.852, 16.957], [5.811, 3.871, 18.41], [5.817, 5.824, 19.828], [3.874, 5.827, 21.258], [3.875, 3.852, 22.669], [5.815, 3.871, 24.133], [5.82, 5.826, 25.562], [3.876, 5.823, 26.992], [0.025, 0.006, 28.445], [1.923, 0.009, 29.825], [1.962, 1.909, 31.269], [0.004, 1.936, 32.698], [0.0, 3.876, 28.422], [1.948, 3.871, 29.847], [1.94, 5.85, 31.24], [0.005, 5.822, 32.699], [3.853, 0.026, 28.416], [5.837, 0.008, 29.824], [5.795, 1.934, 31.292], [3.874, 1.931, 32.693], [3.879, 3.852, 28.394], [5.811, 3.871, 29.847], [5.817, 5.824, 31.265], [3.874, 5.827, 32.695]]}, "superlattice_after_relaxing": {"cell_A": [[7.758, 0.0, 0.0], [0.0, 7.758, 0.0], [0.0, 0.0, 33.42]], "symbols": ["Si", "Si", "Si", "Si", "Si", "Si", "Si", "Si", "Si", "Si", "Si", "Si", "Si", "Si", "Si", "Si", "Si", "Si", "Si", "Si", "Si", "Si", "Ge", "Si", "Si", "Si", "Si", "Si", "Si", "Ge", "Si", "Ge", "Si", "Si", "Si", "Si", "Si", "Si", "Si", "Si", "Si", "Si", "Si", "Si", "Si", "Si", "Si", "Si", "Si", "Si", "Ge", "Ge", "Ge", "Ge", "Ge", "Ge", "Ge", "Ge", "Ge", "Ge", "Ge", "Ge", "Ge", "Ge", "Ge", "Ge", "Ge", "Si", "Ge", "Ge", "Ge", "Si", "Ge", "Ge", "Ge", "Ge", "Ge", "Ge", "Ge", "Ge", "Si", "Si", "Ge", "Ge", "Ge", "Ge", "Ge", "Ge", "Ge", "Ge", "Ge", "Si", "Ge", "Ge", "Ge", "Ge"], "positions_A": [[-0.002, 7.758, 0.701], [1.944, 0.005, 2.024], [1.941, 1.935, 3.38], [0.004, 1.936, 4.728], [0.005, 7.757, 6.08], [1.935, 0.003, 7.446], [1.94, 1.94, 8.809], [0.029, 1.937, 10.189], [0.005, 3.88, 0.694], [1.947, 3.874, 2.028], [1.945, 5.823, 3.366], [0.009, 5.821, 4.719], [0.03, 3.879, 6.06], [1.935, 3.876, 7.445], [1.916, 5.819, 8.787], [0.005, 5.822, 10.167], [3.881, 0.025, 0.683], [5.814, 0.003, 2.036], [5.818, 1.942, 3.386], [3.876, 1.936, 4.736], [3.875, 7.753, 6.09], [5.823, 7.737, 7.425], [5.819, 1.914, 8.831], [3.85, 1.938, 10.194], [3.874, 3.854, 0.666], [5.812, 3.876, 2.022], [5.814, 5.816, 3.38], [3.87, 5.821, 4.728], [3.85, 3.883, 6.07], [5.823, 3.901, 7.423], [5.843, 5.843, 8.807], [3.876, 5.821, 10.171], [0.01, 7.756, 11.528], [1.934, -0.002, 12.892], [1.928, 1.937, 14.234], [0.004, 1.912, 15.595], [0.003, 3.883, 11.525], [1.931, 3.882, 12.89], [1.933, 5.821, 14.24], [0.002, 5.847, 15.597], [3.87, 0.02, 11.553], [5.825, 0.003, 12.875], [5.832, 1.93, 14.238], [3.876, 1.933, 15.559], [3.877, 3.86, 11.555], [5.828, 3.877, 12.891], [5.826, 5.829, 14.235], [3.878, 5.825, 15.564], [0.025, 0.006, 16.978], [1.918, 0.006, 18.37], [1.962, 1.907, 19.815], [0.004, 1.936, 21.251], [0.0, 0.006, 22.702], [1.949, 0.009, 24.129], [1.963, 1.936, 25.592], [0.004, 1.908, 27.026], [-0.0, 3.875, 16.956], [1.945, 3.875, 18.393], [1.937, 5.852, 19.793], [0.005, 5.823, 21.258], [0.004, 3.873, 22.696], [1.944, 3.87, 24.135], [1.94, 5.822, 25.563], [0.004, 5.851, 27.026], [3.853, 0.002, 16.964], [5.841, 0.005, 18.37], [5.794, 1.933, 19.84], [3.873, 1.932, 21.245], [3.879, 0.029, 22.67], [5.809, 0.009, 24.129], [5.796, 1.932, 25.598], [3.876, 1.934, 27.003], [3.879, 3.877, 16.939], [5.813, 3.875, 18.394], [5.82, 5.824, 19.818], [3.873, 5.826, 21.248], [3.875, 3.851, 22.665], [5.814, 3.87, 24.134], [5.819, 5.826, 25.568], [3.876, 5.823, 27.004], [0.025, 0.006, 28.459], [1.922, 0.01, 29.843], [1.962, 1.907, 31.295], [0.004, 1.935, 32.734], [0.0, 3.875, 28.438], [1.948, 3.87, 29.868], [1.942, 5.852, 31.262], [0.004, 5.823, 32.725], [3.852, 0.028, 28.431], [5.837, 0.01, 29.842], [5.794, 1.933, 31.319], [3.873, 1.928, 32.725], [3.878, 3.85, 28.409], [5.81, 3.869, 29.867], [5.815, 5.825, 31.286], [3.874, 5.829, 32.725]]}, "run_times": ["r²SCAN+rVV10 relaxation of a strained layer in VASP, 2 runs (32 atoms): 796 to 1,352 s each on 16 vCPUs (AMD EPYC).", "r²SCAN and HSE06 levels of a strained layer in VASP, 2 runs (32 atoms): 406 to 2,584 s each on 16 vCPUs (AMD EPYC).", "r²SCAN levels of a strained layer, without and with spin–orbit coupling, in VASP, 2 runs (32 atoms): 363 to 1,001 s each on 16 vCPUs (AMD EPYC).", "r²SCAN relaxation of the superlattice in VASP (96 atoms): 675 s on 60 vCPUs (Intel Xeon)."]}